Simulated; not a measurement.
{"property": "core-level binding energies and their shifts (XPS)", "surface": "hydroxylated wurtzite ZnO(0001), with 5.6 bridging OH per nm²", "species": "What this step leaves on the surface.", "step": "Later ligand exchange, on hydroxylated wurtzite ZnO(0001), with 5.6 bridging OH per nm²: first GaMe₃ binds at O–H and loses Me as CH₄; and in this step the grafted group loses Me as CH₄ to another O–H", "equation": "O–H* + O–GaMe₂* → (O)₂GaMe* + CH₄", "notation": "A star marks what is bound to the surface. The atoms before a grafted atom count the surface's hydrogens that its ligands have taken, and it may be bonded to more. Me is methyl.", "molecules": ["GaMe₃, trimethylgallium (TMGa)", "CH₄, methane"], "structure_from": "r²SCAN+rVV10 in our DFT code relaxed it, after a search with a learned potential. In that functional the step's energy is +0.36 eV, where a negative one is downhill. That doesn't show that the step occurs, and the product may have lower forms.", "series": ["Core levels after a step on several surfaces: first GaMe₃ binds at X–H and loses Me as CH₄; and in this step the grafted group loses Me as CH₄ to another X–H, changing the surface", "Core levels after a step on hydroxylated wurtzite ZnO(0001), with 5.6 bridging OH per nm²: first MMe₃ binds at O–H and loses Me as CH₄; and in this step the grafted group loses Me as CH₄ to another O–H, changing the central atom M", "Core levels after a step on hydroxylated wurtzite ZnO(0001), with 5.6 bridging OH per nm²: first GaL₃ binds at O–H and loses L as HL; and in this step the grafted group loses L as HL to another O–H, changing the ligand L", "Core levels after a step on hydroxylated wurtzite ZnO(0001), with 5.6 bridging OH per nm²: GaMe₃ loses one Me after another, the first as it arrives from the gas, changing the number of ligands already lost"], "slab": "The slab was cut from the bulk crystal, with 4 bilayers, of which the lowest 2 are held. It has one OH for every two top Zn, at places that were sought with the learned potential PET-MAD and ranked in r²SCAN+rVV10. Its back has H on half of the O, which fills its bands. Here its cell has 54 O, 48 Zn, 13 H, Ga and C in all, on 1.08 nm², which makes 0.92 of the added species per nm². The slab is undoped, so the field of the crystal's spontaneous polarisation isn't screened by carriers.", "definition": "A binding energy is the energy that takes one electron out of that atom's core shell, with the other electrons relaxed and the nuclei held, as in the main line of an X-ray photoelectron spectrum (XPS). It counts from the clean face's vacuum level, with the substrate's own lines held where they are on the clean face, as spectra are aligned in practice. A measured spectrum counts from the sample's Fermi level, and so lies several eV lower, so it's the distances between the lines here, the substrate's included, that compare with one. A shift is this line less the other, so that a positive one is a higher binding energy. Its initial-state part is the change in the depth of the shell's Kohn–Sham level without a hole, and its final-state part is the rest, which is negative where the hole is better screened. Satellites, multiplets and vibrations are left out.", "method": "Plane-wave PAW DFT in VASP 6.6.1, in r²SCAN, HSE06 and PBEsol, all on that one structure, with a cutoff of 450 eV, real-space projectors, Gaussian smearing of 0.05 eV, the Γ point, and the Coulomb kernel cut off across the vacuum. The PAW files are O, Zn, H, Ga_d and C. Each energy is the difference of two self-consistent total energies, with and without the hole (ΔSCF). The hole is spherical and has no spin, and the rest of the core is frozen. The runs have no spin. The electron leaves the slab. Our own classical correction turns the thin slab, with a hole in every cell, into a thick solid with one hole. It treats the hole as a charge in a layered dielectric (after Komsa and Pasquarello, Phys. Rev. Lett. 110, 095505, 2013), whose permittivity is the slab's own answer to a field in r²SCAN. With a hole the bands' fillings are held, with few or no empty bands, so VASP's warnings of too few bands and of their order are expected. The energy is minimised until a step gains under 3 meV, or for at most 16 steps (twice, if those still gain over 30), in PBEsol from the ground state's orbitals, and then in each other functional from the last one's. That aims at the state which grows out of the ground state, though where the hole pulls an empty level down, electrons can drift into it. Charges are Bader's, from critic2, and count the hole's own. They're only a rough guide to a shift, since a hole makes its atom's basin swell, and the border between two atoms of one element moves easily. So a species' gain of Bader electrons overstates what the hole draws from the slab, most of all where its atom is bonded to the surface. A bond here is a distance within about 0.4 Å of the sum of two covalent radii.", "scale": "The calculation gives only differences, so each functional is made to match one measured line of each element, which no shift depends on: Ga 2p3/2 at 1116.4 eV from the Fermi level in gallium (as given by the X-Ray Data Booklet), with HSE06 made to match r²SCAN on GaMe3 gas instead; C 1s at 290.84 eV in CH4 gas (as given by Wang and Chong, 2025); O 1s at 539.9 eV in H2O gas (as given by Ozaki et al., 2016); Zn 2p3/2 at 1021.8 eV from the Fermi level in zinc (as given by the X-Ray Data Booklet), with HSE06 made to match r²SCAN on ZnMe2 gas instead. ", "known_errors": "Our lab check was on OH, water and small molecules on oxides, half of them on TiO₂. r²SCAN missed 14 measured shifts between two lines of one element in one sample by 0.30 eV on average, or 11% of their mean size (HSE06 by 0.31 eV and PBEsol by 0.29 eV), and by 1.1 at most, and had the right sign in 14 of the 14 of 0.2 eV or more. It missed 4 distances between lines of unlike elements by 0.34 eV on average, or 0.16% (HSE06 by 0.26 eV and PBEsol by 0.53 eV), and by 0.5 at most. That met our own marks. It had no case like this one, with such a species on this sort of substrate, so these values' errors may be larger. The scale of Ga and Zn is set in a metallic crystal, and carries over to other materials less well. On such scales r²SCAN's binding energies of gases were off from measurements by -0.1 to +0.1 eV for Sn, -1.2 to -0.3 eV for Ti, -1.1 to -0.3 eV for Cr, +0.3 to +0.4 eV for Fe and +0.2 to +0.9 eV for Co (at most 0.3%), and no other element was tested. A distance between such a line and another element's has that error too, and shifts between like compounds should be surer. On the molecules by which we chose the PAW files, r²SCAN's shifts differed on average from those of all-electron PySCF, whose whole core relaxes, by 0.04 eV for Ga (2%; 4 molecules; 0.29 eV in the final-state part alone), 0.05 eV for C (1%; 10 molecules; 0.03 eV in the final-state part alone), 0.03 eV for O (2%; 8 molecules; 0.05 eV in the final-state part alone) and 0.14 eV for Zn (6%; 3 molecules; 0.29 eV in the final-state part alone). In tests on a few insulators and semiconductors, a line moved by 0.03 eV on average and 0.16 at most with the holes twice as far apart, at the same coverage (21 holes, in PBEsol); by 0.03 eV on average and 0.10 at most with a thicker slab (9 holes, in PBEsol); by 0.01 eV on average and 0.08 at most with a finer k-mesh (15 holes, in PBEsol); by 0.03 eV on average and 0.13 at most with a cutoff of 600 eV and exact projectors (9 holes, in r²SCAN). Between our thin slabs of one compound, the distance of the substrate's own lines from each other varies by up to about 0.4 eV (0.7 in SrTiO₃). No shift of a surface species from a free molecule was checked against measurements, and such a one also has the error of the face's vacuum level. The lines are for this coverage, and include the field of the species in the other cells. In three PBEsol tests outside metals, a quarter of the coverage moved a line by 0.14 to 0.37 eV, or 14 to 27% of the species' change to the vacuum level. A line also depends on its structure: bonds 0.02 Å shorter moved one molecule's Hf 4f by 0.22 eV.", "not_calculated": "The lines of 2 further sorts of atom in or beside the species.", "substrate": {"about": "Its own lines are of a hole on one atom near the clean slab's middle, which is only 5 Å under its outermost atoms, moved by their initial-state shifts to the mean of that element's atoms there.", "doubt": "This polar slab has a field of its own, which tilted the inner levels by about 0.14 eV a bilayer in a PBEsol test of one ending. That lowers the top's lines against the substrate's own by roughly 0.2 eV, which isn't taken out, and can be most of a shift.", "binding_energy_eV": {"Zn 2p3/2": {"r²SCAN": 1024.07, "HSE06": 1024.06, "PBEsol": 1024.09}, "O 1s": {"r²SCAN": 533.28, "HSE06": 533.11, "PBEsol": 533.52}}, "standard_deviation_of_those_atoms'_levels_in_r²SCAN_eV": {"Zn": 0.13, "O": 0.07}, "electronic_permittivity_in_the_slab's_middle_in_r²SCAN": 4.7, "change_of_the_vacuum_level_from_the_clean_face's_in_r²SCAN_eV": 0.98}, "lines": [{"line": "Ga 2p3/2", "atom": "Ga1", "which_is": "Ga in CH3Ga, bonded to C, and to 3 O of the surface", "atoms_like_it_with_itself": 1, "bond_lengths_ang": {"C": [1.95], "surface O": [1.87, 1.87, 1.97]}, "height_over_the_clean_face's_outermost_heavy_atom_ang": 1.1, "binding_energy_eV": {"r²SCAN": 1119.9, "HSE06": 1119.92, "PBEsol": 1119.85}, "shifts": [{"from": "free GaMe3's Ga bonded to 3 C", "eV": {"r²SCAN": -3.26, "HSE06": -3.24, "PBEsol": -3.22}, "initial-state_part_in_r²SCAN_eV": -2.16, "final-state_part_in_r²SCAN_eV": -1.1}], "in_r²SCAN": {"bader_charge_without_and_with_the_hole_e": [1.65, 1.98], "species'_gain_of_bader_electrons_with_the_hole": 0.44, "correction_for_the_hole's_images_already_included_eV": 3.19}}, {"line": "C 1s", "atom": "C2", "which_is": "C in CH3Ga, bonded to 3 H and Ga", "atoms_like_it_with_itself": 1, "bond_lengths_ang": {"H": [1.09, 1.09, 1.09], "Ga": [1.95]}, "height_over_the_clean_face's_outermost_heavy_atom_ang": 3.0, "binding_energy_eV": {"r²SCAN": 287.32, "HSE06": 287.34, "PBEsol": 287.44}, "shifts": [{"from": "free GaMe3's C bonded to 3 H and Ga", "eV": {"r²SCAN": -2.26, "HSE06": -2.26, "PBEsol": -2.23}, "initial-state_part_in_r²SCAN_eV": -1.16, "final-state_part_in_r²SCAN_eV": -1.1}], "in_r²SCAN": {"bader_charge_without_and_with_the_hole_e": [-0.42, -1.2], "species'_gain_of_bader_electrons_with_the_hole": 0.26, "correction_for_the_hole's_images_already_included_eV": 3.55}}, {"line": "O 1s", "atom": "O3", "which_is": "surface O bonded to H and Zn, and to Ga of the species", "atoms_like_it_with_itself": 1, "bond_lengths_ang": {"H": [0.96], "Zn": [2.17], "species Ga": [1.97]}, "height_over_the_clean_face's_outermost_heavy_atom_ang": 0.4, "binding_energy_eV": {"r²SCAN": 534.71, "HSE06": 534.63, "PBEsol": 534.75}, "shifts": [{"from": "the substrate's own line", "eV": {"r²SCAN": 1.43, "HSE06": 1.51, "PBEsol": 1.23}, "initial-state_part_in_r²SCAN_eV": 0.38, "final-state_part_in_r²SCAN_eV": 1.05}], "in_r²SCAN": {"bader_charge_without_and_with_the_hole_e": [-1.3, -0.82], "correction_for_the_hole's_images_already_included_eV": 3.08}}, {"line": "Zn 2p3/2", "atom": "Zn4", "which_is": "surface Zn bonded to 4 O", "atoms_like_it_with_itself": 2, "bond_lengths_ang": {"O": [1.96, 1.97, 2.01, 2.02]}, "height_over_the_clean_face's_outermost_heavy_atom_ang": -1.3, "binding_energy_eV": {"r²SCAN": 1023.94, "HSE06": 1023.94, "PBEsol": 1023.93}, "shifts": [{"from": "the substrate's own line", "eV": {"r²SCAN": -0.13, "HSE06": -0.12, "PBEsol": -0.16}, "initial-state_part_in_r²SCAN_eV": -0.29, "final-state_part_in_r²SCAN_eV": 0.16}], "in_r²SCAN": {"bader_charge_without_and_with_the_hole_e": [1.3, 1.88], "range_of_the_like_atoms'_initial-state_shifts_from_this_one_eV": [0.0, 0.08], "correction_for_the_hole's_images_already_included_eV": 2.87}}, {"line": "Zn 2p3/2", "atom": "Zn5", "which_is": "surface Zn bonded to 4 O", "atoms_like_it_with_itself": 2, "bond_lengths_ang": {"O": [1.95, 1.96, 2.01, 2.11]}, "height_over_the_clean_face's_outermost_heavy_atom_ang": -1.3, "binding_energy_eV": {"r²SCAN": 1024.65, "HSE06": 1024.73, "PBEsol": 1024.59}, "shifts": [{"from": "the substrate's own line", "eV": {"r²SCAN": 0.58, "HSE06": 0.67, "PBEsol": 0.5}, "initial-state_part_in_r²SCAN_eV": 0.38, "final-state_part_in_r²SCAN_eV": 0.2}], "in_r²SCAN": {"bader_charge_without_and_with_the_hole_e": [1.28, 1.84], "correction_for_the_hole's_images_already_included_eV": 2.84}}, {"line": "O 1s", "atom": "O6", "which_is": "surface O bonded to 2 Zn, and to Ga of the species", "atoms_like_it_with_itself": 1, "bond_lengths_ang": {"Zn": [2.02, 2.07], "species Ga": [1.87]}, "height_over_the_clean_face's_outermost_heavy_atom_ang": 0.1, "binding_energy_eV": {"r²SCAN": 532.41, "HSE06": 532.29, "PBEsol": 532.68}, "shifts": [{"from": "the substrate's own line", "eV": {"r²SCAN": -0.86, "HSE06": -0.82, "PBEsol": -0.84}, "initial-state_part_in_r²SCAN_eV": -0.9, "final-state_part_in_r²SCAN_eV": 0.04}], "in_r²SCAN": {"bader_charge_without_and_with_the_hole_e": [-1.3, -0.8], "correction_for_the_hole's_images_already_included_eV": 3.01}}, {"line": "O 1s", "atom": "O7", "which_is": "surface O bonded to 3 Zn, and to Ga of the species", "atoms_like_it_with_itself": 1, "bond_lengths_ang": {"Zn": [2.03, 2.14, 2.22], "species Ga": [1.87]}, "height_over_the_clean_face's_outermost_heavy_atom_ang": 0.1, "binding_energy_eV": {"r²SCAN": 532.35, "HSE06": 532.22, "PBEsol": 532.62}, "shifts": [{"from": "the substrate's own line", "eV": {"r²SCAN": -0.93, "HSE06": -0.89, "PBEsol": -0.91}, "initial-state_part_in_r²SCAN_eV": -0.97, "final-state_part_in_r²SCAN_eV": 0.04}], "in_r²SCAN": {"bader_charge_without_and_with_the_hole_e": [-1.3, -0.81], "correction_for_the_hole's_images_already_included_eV": 3.01}}], "agreement_of_the_functionals": {"shifts_whose_sign_they_agree_on": 7, "shifts_whose_sign_they_disagree_on": 0, "their_mean_span": "0.09 eV, or 7% of the shifts' mean size"}, "clean_face's_top_atoms'_binding_energies_in_r²SCAN_eV": ["O bonded to H and 3 Zn, 0.0 Å deep: 534.63", "Zn bonded to 5 O, 1.1 Å deep: 1024.53", "Zn bonded to 4 O, 1.4 Å deep: 1024.38", "O bonded to 4 Zn, 1.7 Å deep: 533.29", "O bonded to 4 Zn, 2.1 Å deep: 533.06"], "structure": {"about": "In Å, with z along the outward normal. The atoms with lines are numbered, and the rest of the species and the slab's nearest atoms follow.", "cell_ang": [[11.174, 0.0, 0.0], [-5.587, 9.677, 0.0], [0.0, 0.0, 25.0]], "atoms": ["Ga1 0.00 0.00 0.00", "C2 0.15 0.02 1.95", "O3 -1.84 -0.27 -0.65", "Zn4 -1.14 1.54 -2.33", "Zn5 1.51 6.45 -2.34", "O6 0.38 1.54 -0.99", "O7 0.65 -1.44 -1.01", "H -0.43 0.84 2.37", "H -0.21 -0.92 2.37", "H 1.19 0.15 2.24", "H -2.43 -0.65 0.02", "O 2.51 8.03 -2.90", "O -3.03 1.65 -2.86", "O -0.28 6.27 -3.13", "O -0.31 -0.02 -3.21", "O 2.42 4.68 -2.63", "O -0.30 3.21 -3.07", "Zn 1.50 -0.19 -2.37", "Zn 1.42 2.86 -2.21", "O 0.48 7.73 -1.02", "Zn 1.31 -3.18 -2.08", "Zn -1.17 -1.53 -2.28", "Zn 1.56 9.68 -2.21", "O -2.95 7.87 -2.87", "H 0.29 7.54 -0.10", "O 2.60 1.42 -2.86", "O -0.45 -3.22 -3.04", "Zn -1.06 7.92 -2.40", "Zn 2.49 4.72 -4.74", "Zn 2.52 8.00 -4.86", "Zn -3.07 1.55 -4.82", "O 1.62 6.33 -5.52", "Zn -0.30 3.12 -5.03", "Zn -1.36 4.75 -2.81"]}, "run_times": ["the ground state of a slab in VASP, in PBEsol and then r²SCAN and then HSE06, with its answer to a field (117 atoms): 2,384 s on 16 vCPUs (AMD EPYC).", "a core hole of a slab in VASP, in PBEsol and then r²SCAN and then HSE06, 7 runs (117 atoms): 1,278 to 2,092 s each on 16 vCPUs (AMD EPYC, Intel Xeon)."]}